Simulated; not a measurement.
{"formula": "NaTbGeO4", "space_group": "Pnma", "property": "relaxed structure and formation energy", "method": {"name": "r²SCAN", "program": "our DFT code", "known_error": "On compounds of trivalent lanthanides with 4f in the core in our tests, it missed measured volumes by 1.5% and five formation enthalpies by 0.1 eV per atom on average. Its competing phases and elements may have used any of our builds. Put on one zero, their energies agreed within 0.13 meV per atom in nine of ten, but about one magnetic run in fifty ended in another state."}, "notes": ["A learned potential took the relaxation's first steps, and DFT finished it. No distortion of lower symmetry was looked for, except any that an order of spins or orbitals brings, so the crystal may be unstable against one.", "The hull is built from a list of measured and predicted phases of these elements, in the same method. Most of those were relaxed by a learned potential and then loosely by DFT, which in a few left the potential's cell as it was.", "A label such as O1 counts that element's sites, in the structure's order.", "The formation energy is relative to bcc Na, hcp Tb (taken without spin, though weak 5d moments would lower that metal by about 20 meV per atom in r²SCAN with 4f frozen), diamond Ge and O₂ molecules.", "Our list of phases has no other structure of this formula, so none was compared.", "Tb is calculated as trivalent, with its 4f electrons held in the core, so their moment and levels are left out. Its PAW file is pslibrary's, regenerated with an added f projector that was set by agreement with VASP.", "Holding 4f in the core leaves false steps in formation energy from one lanthanide to the next. In our tests against measurement, and relative to La₂O₃, the sesquioxides in plain r²SCAN are bound too weakly by 0.4 eV for each Pr, 0.25 for Nd and 0.1 for Sm, and too strongly by up to 0.1 for Tb to Er and 0.2 for Tm. Gd's and Lu's, with 4f in the valence, are 0.15 and 0.2 too weak on that scale. The steps are smaller in alloys. The energy above the hull mostly cancels these steps. A frozen 4f shell overstates the lanthanides' contraction. In our r²SCAN tests against measured cells, insulators' volumes were typically 2% too large with Pr or Nd and 1 to 2% too small with Dy to Tm, against 0.5% too large with Y, La or Lu. Tb's filled 4f level can really lie above the anions' bands, and narrow the gap greatly. Tb₂O₃'s measured optical gap is 3.8 eV (quoted by Gillen et al., arXiv:1208.0503), while in our test HSE06 gave 5.1 with Tb's 4f shell frozen.", "The gap in r²SCAN is usually too narrow, unless a real 4f level lies inside it."], "structure": {"cell": {"a": 11.459, "b": 6.47, "c": 5.274}, "sites": [["Na", "4a", 0, 0, 0], ["Tb", "4c", 0.2223, 0.25, 0.4973], ["Ge", "4c", 0.4038, 0.25, 0.0574], ["O", "4c", 0.0453, 0.25, 0.3212], ["O", "4c", 0.3908, 0.25, 0.7309], ["O", "8d", 0.1723, 0.543, 0.7093]], "relaxed_in": "r²SCAN", "before_relaxation": {"source": "a calculated one from the Materials Project", "space_group": "Pnma", "cell": {"a": 11.568, "b": 6.54, "c": 5.342}, "sites": [["Na", "4a", 0, 0, 0], ["Tb", "4c", 0.2222, 0.25, 0.4959], ["Ge", "4c", 0.4028, 0.25, 0.0551], ["O", "4c", 0.0449, 0.25, 0.3252], ["O", "4c", 0.3893, 0.25, 0.7294], ["O", "8d", 0.1737, 0.5431, 0.7078]]}}, "values": {"formation_energy_eV_per_atom": -2.689, "energy_above_hull_meV_per_atom": 0, "band_gap_eV": 4.34, "gap_is_direct": false, "least_direct_gap_eV": 4.49, "density_g_per_cm3": 5.41, "volume_Å3_per_atom": 13.96, "magnetic_order_without_4f_moments": "none", "dimensions_of_bonding": 3, "is_polar": false, "nearest_neighbours_Å": {"Ge–O": 1.73, "Tb–O": 2.23, "Na–O": 2.38}, "neighbours": {"Na": "6 O (2 at 2.38, 2 at 2.40 and 2 at 2.52 Å) [NaO₆ octahedron, angles 70 to 110°]", "Tb": "6 O at 2.23 to 2.36 Å [TbO₆ octahedron, angles 69 to 113°]", "Ge": "4 O (1 at 1.73, 1 at 1.74 and 2 at 1.79 Å) [GeO₄ tetrahedron, angles 97 to 116°]", "O1": "1 Ge at 1.74 Å, 1 Tb at 2.23 Å and 2 Na at 2.40 Å", "O2": "1 Ge at 1.73 Å, 1 Tb at 2.29 Å and 2 Na at 2.38 Å", "O3": "1 Ge at 1.79 Å, 2 Tb at 2.27 and 2.36 Å and 1 Na at 2.52 Å"}, "shortest_distances_of_other_pairs_Å": {"Na–Ge": 3.05, "Tb–Ge": 3.12, "Na–Na": 3.24, "Na–Tb": 3.57, "Ge–Ge": 3.96}, "lowest_mixture_of_other_formulas": [{"formula": "Tb2GeO5", "space_group": "P2_1/c", "share_of_atoms": 0.571, "formation_energy_eV_per_atom": -3.186, "structure_is_by_analogy": true}, {"formula": "Na2GeO3", "space_group": "Cmc2_1", "share_of_atoms": 0.429, "formation_energy_eV_per_atom": -1.948, "structure_is_from": "the Materials Project"}], "energy_above_that_mixture_meV_per_atom": -33}, "notes_on_the_results": {"notes": ["Through its 6 O, Na shares edges with 2 Na, 2 Tb and 2 Ge, and corners with 4 Tb and 2 Ge. Through its 6 O, Tb shares edges with 2 Na and 1 Ge, and corners with 4 Na, 4 Tb (Tb–O–Tb 131°) and 4 Ge. Through its 4 O, Ge shares edges with 2 Na and 1 Tb, and corners with 2 Na and 4 Tb.", "The relaxed crystal is itself among the listed phases, one from the Materials Project, and the Materials Project or the COD lists a sample in its space group.", "No moments survive from a start with parallel spins.", "The band gap is indirect, from the zone-boundary point k = (0.5, 0, 0.5) to Γ. The least direct gap lies at Γ. Here k is in the reciprocal axes of the conventional cell."]}, "run_times": {"relaxation_and_ground_state": ["The learned potential PET-OMat, first guess at the structure, which DFT may not use (28 atoms): 9 s on 4 vCPUs (AMD EPYC).", "Our DFT code, r²SCAN single point (28 atoms, 24 k-points, spin-polarised): 26 s on 4 vCPUs (AMD EPYC).", "Our DFT code, r²SCAN single point (28 atoms, 108 k-points): 10 s on 16 vCPUs (AMD EPYC).", "Our DFT code, r²SCAN relaxation (28 atoms, 24 k-points, 5 steps): 11 s on 16 vCPUs (AMD EPYC).", "Our DFT code, r²SCAN single point with band energies (28 atoms, 24 k-points, bands at 55 k-points): 14 s on 16 vCPUs (AMD EPYC).", "Our DFT code, r²SCAN single point with band energies (28 atoms, 24 k-points, bands at 15 k-points): 26 s on 4 vCPUs (AMD EPYC).", "Together these used 13 vCPU-minutes."]}}